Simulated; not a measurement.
{"material": "amorphous Al₀.₅Y₀.₅O₀.₉₁N₀.₃₉ on GaN", "family": "amorphous insulators on GaN and silicon carbide", "design": {"channel": "GaN", "host": "Al", "guest": "Y", "share": 0.5, "nitrogen": 0.3}, "what": "one cell of amorphous Al₀.₅Y₀.₅O₀.₉₁N₀.₃₉", "formula": "Al25Y25N20O45", "method": "Quenched from the melt with the learned potential PET-MAD, which also gave the vibrations, and relaxed with its cell in r²SCAN (our DFT code). The gap with vibrations is from one snapshot, so its difference from the gap at rest is noisy. A gap is at Γ. It passes over one filled level for every 20 anions, and up to as many empty ones that are spread over fewer than ten atoms. The optical permittivity is from r²SCAN in VASP.", "check_against_measurements": {"summary": "Barriers for holes were compared with 18 photoemission values from three groups, mostly of simple oxides on GaN. A change of insulator within one group's values was 0.63 eV off, against 1.03 eV for predicting no change, but among the metal oxides alone it was hardly better than predicting no change. Barriers for electrons failed the same check (1.6 eV off, no better than no change), and oxynitrides, the interface's own dipole and the other properties are unchecked.", "properties": {"barrier for holes": {"bar": "missed, with an error in a change of 0.63 eV, where 0.5 was allowed and predicting no change gives 1.03", "least_change_taken_as_resolved": "0.65 eV"}}, "failed": {"barrier for electrons": "an error in a change of 1.63 eV, against a bar of 0.50 and 1.60 for predicting no change"}}, "known_limit": "Against 12 measured cases on GaN and SiC, ten of this method's conduction edges were within about 0.8 eV, as often high as low. MgO's was about 3 eV too low, and that of an oxide of Al and Ti 1.5 eV too high. So a change in the barrier for electrons between insulators was no better than predicting none.", "caveats": ["By our own rule, a cell is partly crystallised if its cations' strongest Bragg peak is over half a perfect crystal's. Glassy ones have 0.15 to 0.4 of it, and some lie between.", "The hybrid's gaps of these glasses can miss those of real films by about 2 eV either way. Silica's is 9.9 eV against a measured 8.9 (Afanas'ev and Stesmans, 2000), and MgO's barriers on GaN are 2.3 eV for holes and 0.1 for electrons, against a measured 1.2 and 2.8 (Supardan and colleagues, 2019)."], "quench_ps": 13.8, "partly_crystallised": false, "density_g_cm3": 4.126, "optical_permittivity_zz": 3.871, "gap_ev": {"r2scan": 2.973, "hse06": 3.798, "dielectric_dependent_pbe0": 4.595, "dielectric_dependent_pbe0_with_vibrations": 4.363}, "cations": {"Al": {"anions_around": 4.12, "median_bond_angstrom": 1.827}, "Y": {"anions_around": 6.16, "median_bond_angstrom": 2.338}}, "largest_force_left_ev_angstrom": 0.021, "structure_from_learned_potential": {"lattice_angstrom": [[11.681, 0.0, 0.0], [0.0, 11.681, 0.0], [0.0, 0.0, 11.681]], "sites_fractional": [["Al", 0.9193, 0.2864, 0.5005], ["O", 0.4795, 0.0298, 0.9091], ["O", 0.6913, 0.485, 0.6666], ["O", 0.6301, 0.0203, 0.5003], ["N", 0.577, 0.2927, 0.5343], ["O", 0.1676, 0.3956, 0.3708], ["Al", 0.0232, 0.7984, 0.8873], ["Al", 0.4175, 0.6729, 0.8799], ["N", 0.3879, 0.497, 0.5015], ["Y", 0.8057, 0.3581, 0.2109], ["N", 0.4605, 0.105, 0.2278], ["O", 0.1129, 0.89, 0.9795], ["Y", 0.1992, 0.7495, 0.0887], ["Y", 0.3386, 0.8159, 0.6581], ["Y", 0.2505, 0.0098, 0.2129], ["O", 0.7963, 0.5161, 0.903], ["O", 0.7934, 0.6978, 0.7007], ["Y", 0.5121, 0.963, 0.0882], ["Y", 0.7817, 0.1729, 0.9769], ["O", 0.5161, 0.5794, 0.1189], ["Al", 0.0729, 0.8482, 0.307], ["Al", 0.8974, 0.4006, 0.8849], ["N", 0.9771, 0.487, 0.1771], ["O", 0.335, 0.8975, 0.0804], ["Al", 0.7278, 0.6404, 0.8316], ["Al", 0.2668, 0.2454, 0.106], ["O", 0.9275, 0.6067, 0.4281], ["N", 0.0681, 0.9992, 0.2662], ["O", 0.8131, 0.7342, 0.2261], ["N", 0.4263, 0.3477, 0.3165], ["O", 0.6513, 0.2417, 0.301], ["N", 0.6457, 0.2753, 0.068], ["Y", 0.937, 0.0283, 0.4425], ["O", 0.6005, 0.5226, 0.4093], ["Al", 0.5274, 0.2628, 0.1827], ["Y", 0.9405, 0.7935, 0.6109], ["O", 0.2326, 0.8302, 0.2975], ["N", 0.9927, 0.2525, 0.2234], ["O", 0.9022, 0.3304, 0.0223], ["Al", 0.7365, 0.0635, 0.6064], ["Al", 0.2794, 0.5749, 0.5884], ["O", 0.407, 0.8224, 0.8464], ["Y", 0.6254, 0.4725, 0.0017], ["N", 0.0435, 0.2006, 0.4588], ["N", 0.0873, 0.7933, 0.7466], ["N", 0.2704, 0.5825, 0.2714], ["Y", 0.7791, 0.5349, 0.5149], ["Al", 0.4944, 0.6187, 0.4673], ["O", 0.0506, 0.9945, 0.5977], ["O", 0.1482, 0.5261, 0.6373], ["Al", 0.3081, 0.4519, 0.3612], ["Al", 0.311, 0.7124, 0.3534], ["Y", 0.1772, 0.1392, 0.574], ["Y", 0.1552, 0.59, 0.8318], ["O", 0.311, 0.1882, 0.8416], ["Al", 0.7578, 0.8747, 0.9004], ["N", 0.5648, 0.6113, 0.8604], ["O", 0.0846, 0.0614, 0.8375], ["Y", 0.07, 0.5573, 0.3148], ["Al", 0.1048, 0.2613, 0.3303], ["Al", 0.0097, 0.0031, 0.9565], ["O", 0.7308, 0.7217, 0.4477], ["Al", 0.3757, 0.1993, 0.3346], ["O", 0.2262, 0.1113, 0.0491], ["O", 0.3409, 0.1398, 0.4698], ["O", 0.6447, 0.1177, 0.7165], ["O", 0.1627, 0.3405, 0.0492], ["N", 0.4045, 0.3135, 0.0751], ["O", 0.0397, 0.6731, 0.9637], ["N", 0.0423, 0.4294, 0.832], ["N", 0.2948, 0.6263, 0.9705], ["O", 0.3364, 0.6193, 0.7304], ["N", 0.921, 0.0674, 0.0564], ["O", 0.7338, 0.5226, 0.1519], ["O", 0.6244, 0.8809, 0.2103], ["Y", 0.6494, 0.8203, 0.6014], ["Y", 0.8908, 0.6226, 0.086], ["N", 0.9698, 0.8337, 0.4238], ["Y", 0.2839, 0.0002, 0.9077], ["Y", 0.3525, 0.5031, 0.1094], ["Y", 0.4892, 0.1075, 0.5927], ["O", 0.6566, 0.8698, 0.7934], ["O", 0.2382, 0.2049, 0.2589], ["Y", 0.7038, 0.3017, 0.6985], ["Y", 0.5168, 0.5099, 0.7089], ["O", 0.4643, 0.7152, 0.3568], ["O", 0.7019, 0.9758, 0.0], ["O", 0.0494, 0.7298, 0.2084], ["O", 0.2534, 0.98, 0.7086], ["O", 0.8328, 0.2752, 0.8256], ["O", 0.9317, 0.4025, 0.5957], ["O", 0.2762, 0.7057, 0.5066], ["O", 0.1394, 0.2803, 0.6807], ["Al", 0.1074, 0.9506, 0.7256], ["Al", 0.9618, 0.1006, 0.203], ["O", 0.5258, 0.6776, 0.5986], ["N", 0.4836, 0.9275, 0.6497], ["Y", 0.8099, 0.9133, 0.1497], ["N", 0.8052, 0.1835, 0.537], ["Al", 0.0586, 0.4092, 0.6751], ["O", 0.813, 0.368, 0.4077], ["Al", 0.8631, 0.7338, 0.371], ["Al", 0.7017, 0.2636, 0.443], ["Y", 0.6247, 0.666, 0.2439], ["Al", 0.025, 0.3561, 0.1118], ["N", 0.8221, 0.0451, 0.2791], ["O", 0.557, 0.3572, 0.8184], ["O", 0.7708, 0.7349, 0.9536], ["O", 0.9096, 0.9017, 0.8847], ["Al", 0.5079, 0.3962, 0.4429], ["Y", 0.1401, 0.252, 0.8661], ["O", 0.8158, 0.936, 0.604], ["Y", 0.6383, 0.0445, 0.3197], ["Al", 0.5183, 0.9255, 0.8011], ["Y", 0.4752, 0.2294, 0.9179]]}, "structure_after_r2scan": {"lattice_angstrom": [[11.379, -0.073, 0.387], [-0.073, 11.512, -0.003], [0.387, -0.003, 11.988]], "sites_fractional": [["Al", 0.9106, 0.2707, 0.5082], ["O", 0.4694, 0.0241, 0.9128], ["O", 0.7192, 0.5067, 0.6852], ["O", 0.5988, 0.1012, 0.5003], ["N", 0.5952, 0.3542, 0.5544], ["O", 0.1673, 0.3934, 0.3709], ["Al", 0.0179, 0.7989, 0.8809], ["Al", 0.4216, 0.6679, 0.8637], ["N", 0.3883, 0.4946, 0.4886], ["Y", 0.7838, 0.3455, 0.2289], ["N", 0.4509, 0.1113, 0.22], ["O", 0.1029, 0.8799, 0.9865], ["Y", 0.1762, 0.721, 0.0803], ["Y", 0.3663, 0.8143, 0.6432], ["Y", 0.244, 0.0027, 0.2071], ["O", 0.8017, 0.5167, 0.9054], ["O", 0.8239, 0.7174, 0.7502], ["Y", 0.5113, 0.9681, 0.089], ["Y", 0.7861, 0.1733, 0.9959], ["O", 0.5117, 0.5728, 0.1048], ["Al", 0.0672, 0.8488, 0.3106], ["Al", 0.9058, 0.4006, 0.8949], ["N", 0.0712, 0.5169, 0.1277], ["O", 0.3303, 0.8745, 0.0805], ["Al", 0.7353, 0.5995, 0.8025], ["Al", 0.2647, 0.2337, 0.0911], ["O", 0.8977, 0.5688, 0.3681], ["N", 0.0546, 0.9997, 0.2658], ["O", 0.7903, 0.7431, 0.2612], ["N", 0.4231, 0.3524, 0.3002], ["O", 0.6237, 0.2654, 0.341], ["N", 0.6494, 0.2782, 0.0923], ["Y", 0.9104, 0.0206, 0.4457], ["O", 0.608, 0.5325, 0.3846], ["Al", 0.5033, 0.2695, 0.1674], ["Y", 0.9448, 0.8064, 0.6184], ["O", 0.2276, 0.8379, 0.3107], ["N", 0.987, 0.2739, 0.2213], ["O", 0.8983, 0.3553, 0.0363], ["Al", 0.6858, 0.0521, 0.6175], ["Al", 0.2807, 0.5745, 0.581], ["O", 0.4082, 0.8211, 0.8278], ["Y", 0.6296, 0.4637, 0.0029], ["N", 0.03, 0.1879, 0.4435], ["N", 0.1105, 0.7981, 0.7507], ["N", 0.277, 0.5902, 0.2738], ["Y", 0.7714, 0.5045, 0.5047], ["Al", 0.4952, 0.6184, 0.4569], ["O", 0.0393, 0.9877, 0.6097], ["O", 0.1414, 0.5275, 0.6289], ["Al", 0.3115, 0.4578, 0.358], ["Al", 0.3116, 0.7202, 0.355], ["Y", 0.1623, 0.1332, 0.5497], ["Y", 0.1558, 0.5901, 0.8223], ["O", 0.3471, 0.2161, 0.7795], ["Al", 0.7635, 0.8748, 0.9248], ["N", 0.5727, 0.6182, 0.8356], ["O", 0.1134, 0.0524, 0.8407], ["Y", 0.0774, 0.5501, 0.3017], ["Al", 0.0968, 0.2658, 0.3234], ["Al", 0.0142, 0.004, 0.9582], ["O", 0.779, 0.6984, 0.5166], ["Al", 0.3631, 0.2043, 0.326], ["O", 0.2551, 0.0934, 0.0384], ["O", 0.3389, 0.1508, 0.4624], ["O", 0.6097, 0.1362, 0.7349], ["O", 0.1561, 0.3038, 0.0209], ["N", 0.4015, 0.314, 0.0566], ["O", 0.0283, 0.6701, 0.9523], ["N", 0.0503, 0.4202, 0.8237], ["N", 0.295, 0.6178, 0.9553], ["O", 0.3399, 0.611, 0.7184], ["N", 0.9303, 0.074, 0.0645], ["O", 0.7397, 0.5192, 0.1541], ["O", 0.6098, 0.8942, 0.2161], ["Y", 0.6665, 0.7825, 0.6502], ["Y", 0.8965, 0.6251, 0.1009], ["N", 0.9705, 0.8212, 0.4326], ["Y", 0.2821, 0.9526, 0.9217], ["Y", 0.3367, 0.5008, 0.1005], ["Y", 0.44, 0.1187, 0.6251], ["O", 0.6613, 0.8733, 0.8257], ["O", 0.2292, 0.2039, 0.2457], ["Y", 0.7255, 0.3016, 0.7104], ["Y", 0.52, 0.4915, 0.6942], ["O", 0.4689, 0.7226, 0.3548], ["O", 0.7013, 0.9906, 0.0137], ["O", 0.0336, 0.7361, 0.213], ["O", 0.2731, 0.9922, 0.6643], ["O", 0.8368, 0.2719, 0.8449], ["O", 0.9227, 0.3903, 0.6005], ["O", 0.2828, 0.711, 0.5076], ["O", 0.133, 0.272, 0.6613], ["Al", 0.1277, 0.953, 0.7184], ["Al", 0.9552, 0.1119, 0.2097], ["O", 0.5248, 0.6759, 0.5854], ["N", 0.5255, 0.9375, 0.6507], ["Y", 0.8023, 0.9118, 0.1653], ["N", 0.7953, 0.1721, 0.5684], ["Al", 0.0547, 0.4046, 0.6698], ["O", 0.8146, 0.3378, 0.4148], ["Al", 0.861, 0.7175, 0.3859], ["Al", 0.6865, 0.2428, 0.4749], ["Y", 0.615, 0.6637, 0.2269], ["Al", 0.0349, 0.3655, 0.0995], ["N", 0.8052, 0.068, 0.2884], ["O", 0.5775, 0.3676, 0.8322], ["O", 0.7909, 0.771, 0.0279], ["O", 0.9133, 0.9139, 0.8798], ["Al", 0.5259, 0.3899, 0.4176], ["Y", 0.1628, 0.2488, 0.839], ["O", 0.7838, 0.9318, 0.5925], ["Y", 0.6116, 0.0601, 0.3234], ["Al", 0.5289, 0.9351, 0.8038], ["Y", 0.4814, 0.2214, 0.8951]]}, "run_times": ["r²SCAN and HSE06 on the channel's crystal in our DFT code (4 atoms): 11 s on 16 vCPUs (Intel Xeon).", "melt, quench and vibrations of the glass with PET-MAD, 6 runs (115 atoms): 1,921 to 2,009 s each on 4 vCPUs (AMD EPYC).", "r²SCAN relaxation of the glass in our DFT code, 6 runs (115 atoms): 174 to 1,419 s each on 16 vCPUs (Intel Xeon).", "levels of the glass in our DFT code, once with HSE06 and twice with dielectric-dependent PBE0, 6 runs (115 atoms): 298 to 704 s each on 16 vCPUs (Intel Xeon).", "melt and quench of the insulator on the channel with PET-MAD, 10 runs (296 atoms): 566 to 2,325 s each on 16 vCPUs (AMD EPYC, Intel Xeon).", "r²SCAN relaxation of the stack in our DFT code, 10 runs (386 atoms): 431 to 2,067 s each on 16 vCPUs (Intel Xeon)."]}